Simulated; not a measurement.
{"formula": "V7Co", "space_group": "I4/mmm", "property": "Bader charges", "method": {"name": "r²SCAN, with Bader's analysis of the density", "program": "our DFT code", "known_error": "In our tests on over 100 crystals, our DFT code's and VASP's mean charges of an element differed by 0.01 e in the median, and by about 0.3 e at most, in perchlorates, where our DFT code's match a calculation with all the electrons."}, "notes": ["Sites are numbered by element in the order of the structure's list, and are given only where an element's atoms differ by 0.05 e or more.", "A Bader charge is not an oxidation state: in a salt it's usually smaller, and in an alloy it also counts how the atoms share the space.", "Our own script averages the atoms' charges, and gives any maximum of the density on a bond between two like atoms of a non-metal or metalloid to those atoms.", "Electrons between the atoms, as in an electride, count as an atom's unless the density has a maximum there.", "The remaining notes are on the crystal's structure and ground state.", "r²SCAN puts the magnetic metals Cr, Fe and Co too low in energy beside many of their compounds, so one that has been made can seem unstable, most of all where that element is among its competing phases.", "r²SCAN can give a metal moments that are too large, or that the real one lacks, and can choose the wrong order."], "structure": {"cell": {"a": 4.159, "c": 11.807}, "sites": [["V", "2a", 0, 0, 0], ["V", "4e", 0, 0, 0.2459], ["V", "8g", 0, 0.5, 0.1237], ["Co", "2b", 0, 0, 0.5]], "relaxed_in": "r²SCAN", "starting_structure": "a calculated one from the Alexandria database"}, "values": {"mean_charges_e": {"V": 0.19, "Co": -1.32}, "charges_of_unlike_sites_e": {"V1": 0.17, "V2": 0.04, "V3": 0.27}, "mean_basin_volumes_Å3": {"V": 12.3, "Co": 15.8}}, "ground_state": {"method": "r²SCAN", "program": "our DFT code", "energy_above_hull_meV_per_atom": 12, "magnetic_order": "ferrimagnetic"}, "run_times": {"this_property": ["Our DFT code, r²SCAN single point with Bader charges (8 atoms, 864 k-points, spin-polarised): 20 min on 4 vCPUs (Intel Xeon)."]}}